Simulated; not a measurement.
{"formula": "Rb2NaPuOF5", "space_group": "I4mm", "property": "magnetic ground state among collinear orders", "method": {"name": "r²SCAN+U (U = 1 eV on Pu)", "program": "dft", "known_error": "Our tests don't give its error for the magnetic order of a compound of Np or Pu, and it can choose the wrong order, or give one to a crystal that really has none."}, "notes": ["The moments are spins alone, and a site's is that within a sphere whose radius is about 0.4 of its atom's shortest bond.", "The values with spin–orbit coupling rest on a further run, with no atom moved and the spins started along c. All the others leave it out. A small change in an actinide's spin doesn't show that the coupling matters little.", "The moments on plutonium are the spins alone, without the orbital moment, which opposes the spin and is usually as large or larger. The real moments on plutonium, and their order, may be quite different, or they may vanish.", "With spin–orbit coupling a gap in r²SCAN+U is usually too narrow, so it needn't be nearer the real one than the gap without."], "caution": "Some of these results are doubtful; see the notes after them.", "structure": {"cell": {"a": 6.357, "c": 8.833}, "sites": [["Rb", "4b", 0, 0.5, 0], ["Na", "2a", 0, 0, 0.24], ["Pu", "2a", 0, 0, 0.7582], ["O", "2a", 0, 0, 0.9773], ["F", "2a", 0, 0, 0.5048], ["F", "8c", 0.2509, 0.2509, 0.2465]], "relaxed_in": "r²SCAN+U (U = 1 eV on Pu)", "starting_structure": "a calculated one from the Open Quantum Materials Database"}, "values": {"magnetic_order": "ferromagnetic", "kind_of_order_is_decided_in_this_method": false, "net_moment_μB_per_formula_unit": 4.0, "magnetisation_T": 0.26, "site_moments_μB": {"Pu": 3.28, "O": -0.11}, "with_spin_orbit": {"sizes_of_spin_moments_μB": {"Pu": 3.14}, "net_spin_moment_μB_per_formula_unit": 3.87}, "without_it_on_the_same_k_points": {"sizes_of_spin_moments_μB": {"Pu": 3.28}, "net_spin_moment_μB_per_formula_unit": 4.0}, "list_of_orders": [{"order": "parallel spins", "energy_meV_per_magnetic_atom": 0}, {"order": "spins opposed in none of the Pu–Pu pairs at 6.27 Å, all at 6.30 Å and none at 6.44 Å", "energy_meV_per_magnetic_atom": 0.0}, {"order": "spins opposed in none of the Pu–Pu pairs at 6.27 Å, half at 6.30 Å and all at 6.44 Å", "energy_meV_per_magnetic_atom": 0.1}, {"order": "spins opposed in all of the Pu–Pu pairs at 6.27 Å, half at 6.30 Å and none at 6.44 Å", "energy_meV_per_magnetic_atom": 0.1}]}, "ground_state": {"method": "r²SCAN+U", "program": "dft", "energy_above_hull_meV_per_atom": 69}, "notes_on_the_results": {"notes": ["By their coarse meshes of k-points, the list's energies can be several meV off.", "The lowest orders that were compared lie within 1 meV per magnetic atom of each other, so in this method the crystal would order only below about 10 K, if at all, unless other pairs of spins couple more strongly.", "The magnetic order is undecided, since the lowest states are too close to rank with confidence. One of them has opposed spins and no net moment, and the values are for another.", "This is the lowest state found from five collinear starts. The list's distances and energies, per Pu, are from rougher runs with fewer k-points, on the structure relaxed from parallel spins. With the full k-points, and relaxed only where that promised a gain, the best other state lies 0.1 meV per Pu higher. The list leaves out further states, from +0.1 up.", "An order of the f orbitals strains the crystal by up to 1.3% and shifts atoms by up to 0.07 Å, which is averaged out in the structure that is given.", "The electrons with a U may settle in several states, and this is the lowest that a search found in this cell. The orbitals with a U have less symmetry than the starting structure, and the atoms were free to follow. An order of f orbitals can distort a crystal far more here than it really does. A run that starts from free atoms' orbitals, with high parallel spins, ends instead in another insulating state. That lies 12 meV per atom above the lowest state that a search of the orbitals finds, with both on a starting guess that a learned potential had relaxed and DFT hadn't."]}}